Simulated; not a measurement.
{"formula": "C6H8CoO4", "space_group": "C2/c", "property": "electronic permittivity and Born charges", "method": {"name": "HSE06 perturbation theory, with the ions held, on the structure from r²SCAN+rVV10, in its magnetic order", "program": "dft", "known_error": "In our tests of HSE06 on 15 magnetic insulators, beside four in which it gave no value or didn't finish, the electronic permittivity was typically 6% from the measured one, and no crystal's mean error was much over 10%, except in two compounds of Eu, whose values were 20 and 51% too high, but no tested crystal was molecular or hydrogen-bonded."}, "notes": ["The indices and the reflectance, at normal incidence, hold well below the gap and above the vibrations, and the polarisability is by Clausius and Mossotti's relation. A single permittivity is a mean over directions, and the single index and the reflectance follow from the mean electronic permittivity. The principal indices are listed lowest first, and the birefringence is their spread.", "Tensors have x along a and y in the plane of a and b, and a Born tensor is that of the atom at its site's listed position, with a row for each direction of the field. An element's sites are numbered in the structure's order.", "The structure's stability wasn't tested in HSE06.", "The remaining notes are on the crystal's structure and ground state.", "Without a U, the gap in r²SCAN+rVV10 of a compound with moments on an open d shell can be several times too narrow.", "r²SCAN+rVV10 can choose the wrong magnetic order, or give one to a crystal that really has none."], "caution": "Some of these results are doubtful; see the notes after them.", "values": {"electronic_permittivity": 2.59, "refractive_index": 1.61, "principal_refractive_indices": [1.573, 1.602, 1.648], "birefringence": 0.075, "reflectance_below_the_gap": 0.054, "electronic_polarisability_Å3_per_formula_unit": 13.9, "electronic_permittivity_tensor": [[2.48, 0, -0.04], [0, 2.57, 0], [-0.04, 0, 2.71]], "born_charges_e": [{"site": "Co", "mean": 2.26, "tensor": [[2.16, 0, -0.23], [0, 1.91, 0], [-0.32, 0, 2.71]]}, {"site": "H1", "mean": 0.02, "tensor": [[-0.12, 0.01, 0.07], [0.02, 0.08, 0], [0.08, 0, 0.12]]}, {"site": "H2", "mean": 0.01, "tensor": [[0.09, 0.04, -0.01], [0.02, 0.07, 0.13], [0.03, 0.04, -0.11]]}, {"site": "H3", "mean": 0.01, "tensor": [[0.06, -0.07, -0.07], [-0.06, -0.04, -0.1], [-0.07, -0.1, 0.02]]}, {"site": "H4", "mean": 0.02, "tensor": [[0.06, 0.02, -0.01], [0.04, 0, 0.05], [-0.06, 0.09, 0]]}, {"site": "C1", "mean": 1.74, "tensor": [[0.95, 1.19, -0.11], [0.89, 1.83, -0.28], [-0.09, -0.63, 2.44]]}, {"site": "C2", "mean": 0.0, "tensor": [[-0.06, 0.02, -0.02], [-0.04, 0.03, -0.08], [-0.04, 0.02, 0.04]]}, {"site": "C3", "mean": -0.06, "tensor": [[0.08, -0.17, -0.1], [-0.1, -0.21, -0.16], [-0.05, -0.16, -0.06]]}, {"site": "O1", "mean": -1.51, "tensor": [[-1.32, -0.95, 0.33], [-0.84, -1.77, 0.28], [0.49, 0.61, -1.44]]}, {"site": "O2", "mean": -1.37, "tensor": [[-0.82, -0.39, 0.03], [-0.29, -0.93, 0.04], [-0.13, -0.05, -2.37]]}]}, "structure": {"cell": {"a": 13.325, "b": 11.47, "c": 4.673, "beta": 109.17}, "sites": [["Co", "4e", 0, 0.0685, 0.25], ["H", "8f", 0.0775, 0.3452, 0.1387], ["H", "8f", 0.1156, 0.395, 0.8295], ["H", "8f", 0.1992, 0.4202, 0.2073], ["H", "8f", 0.2287, 0.2047, 0.2817], ["C", "8f", 0.1258, 0.1562, 0.8491], ["C", "8f", 0.1447, 0.3578, 0.0572], ["C", "8f", 0.2018, 0.2422, 0.0545], ["O", "8f", 0.099, 0.0672, 0.9729], ["O", "8f", 0.0936, 0.1755, 0.5695]], "relaxed_in": "r²SCAN+rVV10", "starting_structure": "a measured one from the Crystallography Open Database"}, "ground_state": {"method": "r²SCAN+rVV10", "program": "dft", "energy_above_hull_meV_per_atom": 110, "magnetic_order": "ferromagnetic", "kind_of_order_is_decided_in_this_method": false}, "notes_on_the_results": {"notes": ["Where the gap without exact exchange is narrow or closed, as it is here, HSE06's electronic permittivity can be far off.", "The remaining notes are on the crystal's structure and ground state.", "The magnetic order is undecided, since the lowest states are too close to rank with confidence."]}, "run_times": {"this_property": ["HSE06 single point (38 atoms, 24 k-points, spin-polarised): 33 s on 16 vCPUs (AMD EPYC).", "HSE06 DFPT permittivity and Born charges with their ground state (38 atoms, 24 k-points, further k-points of its own for the field's response, spin-polarised): 7.1 min on 32 vCPUs (Intel Xeon).", "Together these used 3.9 vCPU-hours."]}}